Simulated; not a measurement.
{"formula": "Ta2Nb2Pd", "space_group": "I4/mmm", "property": "relaxed structure and formation energy", "method": {"name": "r²SCAN", "program": "dft", "known_error": "On alloys and other crystals with few anions or none in our tests, it missed measured formation enthalpies by 0.05 eV per atom and volumes by 1.5% on average. Its competing phases and elements may have used any of our builds. Put on one zero, their energies agreed within 0.13 meV per atom in nine of ten, but about one magnetic run in fifty ended in another state."}, "notes": ["A learned potential took the relaxation's first steps, and DFT finished it. No distortion of lower symmetry was looked for, except any that an order of spins or orbitals brings, so the crystal may be unstable against one.", "The values with spin–orbit coupling rest on a further run, with no atom moved. All the others leave it out.", "The hull is built from a list of measured and predicted phases of these elements, in the same method. Most of those were relaxed by a learned potential and then loosely by DFT, which in a few left the potential's cell as it was.", "In our tests the cohesive energies of 22 transition metals missed by 0.4 eV per atom on average, and a compound carries its elements' errors in proportion.", "The states at the Fermi level are averaged over about 0.1 eV.", "The formation energy is relative to bcc Ta, bcc Nb and fcc Pd (ferromagnetic in r²SCAN, unlike the real metal; the moments lower that metal by about 10 meV per Pd atom).", "Our list of phases has no other structure of this formula, so none was compared."], "values": {"formation_energy_eV_per_atom": -0.102, "energy_above_hull_meV_per_atom": 70, "cohesive_energy_eV_per_atom": 6.68, "band_gap_eV": 0.0, "states_at_fermi_level_per_eV_per_atom": 0.79, "unenhanced_sommerfeld_coefficient_mJ_per_K2_per_mol_of_atoms": 1.86, "density_g_per_cm3": 12.51, "volume_Å3_per_atom": 17.37, "magnetic_order": "none", "formation_energy_with_spin_orbit_eV_per_atom": -0.105, "band_gap_with_spin_orbit_eV": 0.0, "states_at_fermi_level_with_spin_orbit_per_eV_per_atom": 0.77, "dimensions_of_bonding": 3, "is_polar": false, "nearest_neighbours_Å": {"Ta–Pd": 2.82, "Nb–Nb": 2.83}, "neighbours": {"Ta": "4 Pd at 2.82 Å, 5 Nb (4 at 2.83 and 1 at 3.22 Å) and 5 Ta (1 at 3.17 and 4 at 3.29 Å)", "Nb": "8 Nb (4 at 2.83 and 4 at 3.29 Å), 5 Ta (4 at 2.83 and 1 at 3.22 Å) and 1 Pd at 3.20 Å", "Pd": "8 Ta at 2.82 Å, 2 Nb at 3.20 Å and 4 Pd at 3.29 Å"}, "lowest_mixture_of_other_formulas": [{"formula": "Ta4Nb4Pd", "space_group": "I4/mmm", "share_of_atoms": 0.6, "formation_energy_eV_per_atom": -0.109, "structure_is_by_analogy": true}, {"formula": "TaNbPd", "space_group": "P4/nmm", "share_of_atoms": 0.4, "formation_energy_eV_per_atom": -0.266, "structure_is_from": "Alexandria"}], "energy_above_that_mixture_meV_per_atom": 70}, "structure": {"cell": {"a": 3.294, "c": 16.008}, "sites": [["Ta", "4e", 0, 0, 0.401], ["Nb", "4e", 0, 0, 0.1999], ["Pd", "2a", 0, 0, 0]], "relaxed_in": "r²SCAN", "before_relaxation": {"source": "a calculated one from the Alexandria database", "space_group": "I4/mmm", "cell": {"a": 3.322, "c": 16.023}, "sites": [["Ta", "4e", 0, 0, 0.4009], ["Nb", "4e", 0, 0, 0.1997], ["Pd", "2a", 0, 0, 0]]}}, "notes_on_the_results": {"notes": ["No lower state came from starting with parallel or opposed spins."]}, "run_times": {"relaxation_and_ground_state": ["The learned potential PET-MAD, first guess at the structure, which DFT may not use (5 atoms): 9 s on 4 vCPUs (AMD EPYC).", "r²SCAN single point, 11 runs: from 9 s (5 atoms, 100 k-points, spin-polarised) to 47 s (10 atoms, 256 k-points, spin-polarised, light settings) on 4 vCPUs (Intel Xeon), summing to 3.8 min.", "r²SCAN relaxation (5 atoms, 512 k-points, 6 steps): 18 s on 4 vCPUs (Intel Xeon).", "r²SCAN relaxation (5 atoms, 1,125 k-points, 4 steps): 8 s on 16 vCPUs (Intel Xeon).", "r²SCAN single point with band energies (5 atoms, 576 k-points, bands at 218 k-points): 20 s on 4 vCPUs (Intel Xeon).", "r²SCAN single point with density of states (5 atoms, 243 k-points, 1,944-point k-mesh for the density of states): 11 s on 4 vCPUs (Intel Xeon).", "r²SCAN+SOC single point with density of states (5 atoms, 243 k-points, 1,944-point k-mesh for the density of states): 12 s on 16 vCPUs (Intel Xeon).", "Together these used 24 vCPU-minutes."]}}